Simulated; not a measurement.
{"formula": "RbBi2", "space_group": "Fd-3m", "property": "sound speeds, the Debye temperature, and rough estimates of the thermal conductivity", "method": {"name": "Christoffel's equation for sound, starting from the crystal as relaxed in rev-vdW-DF2", "program": "VASP 6.6.1", "run_in": "rev-vdW-DF2", "by_quantity": ["Debye temperature, longitudinal speed of sound, transverse speed of sound: rev-vdW-DF2, from the elastic constants"], "in_general": "The elastic constants, from strained cells in the ground state's own method, give the speeds and the Debye temperature. Cahill's model gives the conductivity of a glass, and Slack's formula a rough one for the crystal, with no scattering calculated and the anharmonicity guessed from Poisson's ratio. In our test on 51 measured crystals, with r²SCAN's elastic constants, Slack's was typically off by a factor of 2.6, either way. The ground state's own program gives the stresses. Our own scripts fit the elastic constants to them, and apply the published formulas."}, "structure": {"origin_choice": 2, "cell": {"a": 9.575}, "sites": [["Rb", "8a", 0.125, 0.125, 0.125], ["Bi", "16d", 0.5, 0.5, 0.5]], "relaxed_in": "rev-vdW-DF2", "starting_structure": "a calculated one from the Materials Project"}, "values": {"longitudinal_sound_speed_of_a_polycrystal_in_km/s": 2.45, "shear_sound_speed_of_a_polycrystal_in_km/s": 1.16, "Debye_mean_of_the_sound_speeds_in_km/s": 1.3, "highest_sound_speed_in_any_direction_in_km/s": 2.46, "lowest_sound_speed_in_any_direction_in_km/s": 1.14, "acoustic_impedance_of_a_polycrystal_in_MRayl": 18.7, "Debye_temperature_from_the_elastic_constants_in_K": 117, "least_lattice_thermal_conductivity_at_300_K_by_Cahill's_model_in_W/(m_K)": 0.24, "lattice_thermal_conductivity_at_300_K_by_Slack's_formula_in_W/(m_K)": null}, "notes_on_the_results": {"notes": ["Sound, from the elastic constants by VASP's rev-vdW-DF2: in a polycrystal 2.45 km/s lengthwise and 1.16 in shear, from a bulk modulus of 32.1 GPa, a shear modulus of 10.2 GPa and a density of 7.62 g/cm³. Its acoustic impedance is 18.7 MRayl.", "The three waves' speeds in km/s are 2.46, 1.14 and 1.14 along a. Over all directions they range from 1.14 to 2.46.", "Debye temperature: 117 K, from a mean speed of 1.30 km/s, which is over the single crystal's directions and weights the slowest waves most.", "Cahill's model gives 0.24 W/(m K) at 300 K for the conductivity that its lattice would have as a glass, which is roughly the least that it could have.", "In rev-vdW-DF2 it is a metal, whose electrons carry and scatter heat, so Slack's estimate is left out."]}, "run_times": {"this_calculation": ["The learned potential PET-OMat, finite-difference Hessian to precondition DFT's relaxation, 2 runs (6 atoms): 8 to 9 s each on 4 vCPUs (AMD EPYC).", "VASP, rev-vdW-DF2 relaxation in a fixed cell for the elastic constants, 2 runs (6 atoms, 10×10×10 k-mesh, 2 steps): 8.8 to 12 min each on 16 vCPUs (Intel Xeon).", "Together these used 5.5 vCPU-hours."]}}